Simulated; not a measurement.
{"formula": "BPO4", "space_group": "I-4", "property": "the electronic permittivity and Born charges in a chosen functional, on the same structure", "method": {"name": "the electrons' response, starting from the crystal as relaxed in r²SCAN", "program": "our DFT code", "settings": {"functional": "pbesol"}, "run_in": "PBEsol", "as_run": ["Our DFT code calculated the response to a field by perturbation theory in PBEsol, on the structure from r²SCAN."], "by_quantity": ["birefringence: PBEsol, on the structure from r²SCAN, of the electrons alone, at long wavelengths; in size", "electronic permittivity: PBEsol, on the structure from r²SCAN", "refractive index: PBEsol, on the structure from r²SCAN, of the electrons alone, at long wavelengths"], "in_general": "Perturbation theory in the chosen functional, with no U, gives the electrons' response to a uniform field, with local fields and exchange and correlation. The structure and magnetic order stay the ground state's, so a difference between functionals is the electrons' alone. Against about 20 crystals' measurements, the mean permittivity in PBEsol was typically 10% high, in r²SCAN 4% high and in HSE06 2% off, more at narrow gaps. Our DFT code, or in a repeat VASP, gives the permittivity and the Born charges, and our own scripts impose the crystal's symmetry and the charges' sum rule, and take square roots for the indices."}, "notes": ["Our DFT code calculated the response to a field by perturbation theory in PBEsol, on the structure from r²SCAN."], "structure": {"cell": {"a": 4.352, "c": 6.659}, "sites": [["B", "2a", 0, 0, 0], ["P", "2c", 0, 0.5, 0.25], ["O", "8g", 0.1387, 0.2414, 0.1231]], "relaxed_in": "r²SCAN", "starting_structure": "a measured one from the Crystallography Open Database"}, "values": {"electronic_permittivity_in_PBEsol": 2.64, "refractive_index_in_PBEsol": 1.626, "birefringence_in_PBEsol": 0.008}, "notes_on_the_results": {"notes": ["Electronic permittivity ε∞, with the ions held: 2.64 in the plane of a and b and 2.66 along c, with a mean of 2.64. Well below the gap and above the vibrations, the mean gives a refractive index of 1.626, and the birefringence is 0.008, with the higher index for a field along c.", "Born charges in e, as means over directions: B +2.75, P +3.74, O −1.62 (principal values −2.86, −1.06 and −0.94)."]}, "run_times": {"this_calculation": ["Our DFT code, PBEsol single point (6 atoms, 144 k-points): 1 s on 4 vCPUs (AMD EPYC).", "Our DFT code, PBEsol DFPT permittivity and Born charges with their ground state (6 atoms, 144 k-points): 18 s on 4 vCPUs (AMD EPYC).", "Together these used 76 vCPU-seconds."]}}